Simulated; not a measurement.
{"formula": "HgSb2", "space_group": "Cmcm", "property": "plasma frequency and Fermi velocity", "method": {"name": "r²SCAN+rVV10", "program": "The DFT code and BoltzTraP2 26.3.1", "known_error": "In our tests on 28 metals, its plasma frequencies missed the measured ones by 13% in the median and were mostly too high, most of all in the magnets Fe and FeSn, at 1.7 and 2.6 times the measured."}, "notes": ["BoltzTraP2 interpolated the bands from 1384 irreducible k-points. The sums over the Fermi surface are at 300 K, without spin–orbit coupling. The plasma frequency is Drude's, unscreened. All electrons are taken to have one mean free path λ, which isn't calculated. Correlations that make electrons heavier are left out."], "caution": "The crystal's structure or ground state is in some doubt; see the notes after the results.", "structure": {"cell": {"a": 4.237, "b": 13.432, "c": 6.02}, "sites": [["Hg", "4c", 0, 0.1624, 0.25], ["Sb", "4c", 0, 0.4874, 0.25], ["Sb", "4c", 0, 0.8392, 0.25]], "relaxed_in": "r²SCAN+rVV10", "starting_structure": "a calculated one from the Alexandria database"}, "values": {"plasma_frequency_eV": 6.19, "rms_fermi_velocity_1e5_m_per_s": 10.7, "resistivity_times_mean_free_path_1e-16_ohm_m2": 15.2, "lowest_plasma_frequency_eV": 3.45, "highest_plasma_frequency_eV": 9.5, "resistivity_times_mean_free_path_along_best_axis_1e-16_ohm_m2": 7.23, "resistivity_times_mean_free_path_along_worst_axis_1e-16_ohm_m2": 34.6}, "ground_state": {"method": "r²SCAN+rVV10", "program": "dft", "energy_above_hull_meV_per_atom": 56, "magnetic_order": "none"}, "notes_on_the_results": {"notes": ["The plasma frequency is 9.50 eV along c, 3.57 along a and 3.45 along b, with a root mean square of 6.19. On their own k-mesh, these sums have 0.37 states per eV and atom at the Fermi level.", "The resistivity times λ is 7.23 × 10⁻¹⁶ Ω m² along c, 33.1 along a and 34.6 along b, with a harmonic mean of 15.2.", "The remaining notes are on the crystal's structure and ground state.", "Another structure of this formula, one from Alexandria in space group P-3m1, lies 14 meV per atom below the crystal."]}, "run_times": {"this_property": ["r²SCAN+rVV10 single point with band energies (6 atoms, 270 k-points, bands at 88 k-points): 19 s on 4 vCPUs (AMD EPYC).", "r²SCAN+rVV10 single point with band energies, 6 runs (6 atoms, 270 k-points): from 9 s (bands at 516 k-points) to 14 s (bands at 1,384 k-points) on 16 vCPUs (AMD EPYC), summing to 65 s.", "BoltzTraP2, band interpolation and Boltzmann transport, 4 runs (6 atoms): from 12 s (4 bands, 88 irreducible k-points) to 19 s (5 bands, 1,384 irreducible k-points) on 4 vCPUs (AMD EPYC), summing to 59 s.", "Together these used 23 vCPU-minutes."]}}